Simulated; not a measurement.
{"formula": "K3GdF6", "space_group": "P2_1/c", "property": "lattice thermal conductivity", "of": {"temperature_K": 300}, "method": {"name": "the phonons' Boltzmann equation by relaxation times, with three-phonon and isotope scattering but none by spins, and wave-like tunnelling between branches, on forces from r²SCAN", "program": "The DFT code and phono3py 4.13, with our own scripts for the force constants", "known_error": "In our tests near 300 K, some in PBEsol, crystals that were too anharmonic for this method or had imaginary modes came out at 0.3 to 4 times the measured value."}, "notes": ["The crystal is taken as perfectly ordered, and any mixing of its elements on one kind of site, as in a solid solution, would usually lower the conductivity, and greatly if their masses differ widely.", "The forces are those of the ferromagnetic state that was calculated, at 0 K. Heat that the spins carry is left out, and so is their scattering of phonons. That scattering would lower the lattice's part, above all where the spins are disordered. In our test at 300 K, MnF₂, MnO and MnTe, and NiO and Fe₂O₃ with a U, came out at 0.7 to 1.4 times their measured conductivities, but Cr₂O₃ at 3.4 times.", "An element's sites are numbered in the order in which the structure lists them.", "Wavevectors q are in the reciprocal axes of the conventional cell.", "The remaining notes are on the crystal's structure and ground state.", "The gap of a halide in r²SCAN is typically 25 to 35% too narrow, by our tests.", "r²SCAN can choose the wrong magnetic order, or give one to a crystal that really has none."], "caution": "Some of these results are doubtful; see the notes after them.", "values": {"conductivity_W_per_m_K": null}, "structure": {"cell": {"a": 6.335, "b": 6.612, "c": 10.871, "beta": 124.03}, "sites": [["K", "2a", 0, 0, 0], ["K", "4e", 0.2208, 0.0566, 0.7422], ["Gd", "2d", 0.5, 0, 0.5], ["F", "4e", 0.1645, 0.1798, 0.4474], ["F", "4e", 0.2467, 0.7296, 0.4203], ["F", "4e", 0.3984, 0.0671, 0.2728]], "relaxed_in": "r²SCAN", "starting_structure": "a calculated one from the Materials Project"}, "ground_state": {"method": "r²SCAN", "program": "dft", "energy_above_hull_meV_per_atom": 33, "magnetic_order": "ferromagnetic", "kind_of_order_is_decided_in_this_method": false}, "notes_on_the_results": {"notes": ["The conductivity isn't settled, since the fitted force constants give imaginary phonons, among them one of 17i cm⁻¹ at q = (1/2, 0, 0) (in the Brillouin zone of P2_1/c), with 72% of its kinetic energy on F (46% on F1 and 13% on F3) and 28% on K (21% on K2), so the crystal may be unstable at 0 K in this method, though the error from the fit or the k-points can be as large in a soft mode.", "With the imaginary modes simply left out, phono3py gives 0.56 W/(m K) at 300 K, as a mean over directions, with principal values from 0.55 to 0.59. That is by relaxation times and tunnelling, and without four-phonon scattering. It may be far off, and counts as no value. In our test in DFT, five real crystals with modes of up to 110i cm⁻¹ came out at 0.3 to 1.9 times their measured conductivities.", "Its harmonic spectrum, by frozen waves, leaves it unsettled whether any mode is imaginary. The lowest came out at 9i cm⁻¹ at q = (1/2, 0, 0).", "The remaining notes are on the crystal's structure and ground state.", "The magnetic order is undecided, since the lowest states are too close to rank with confidence."]}, "run_times": {"this_property": ["Drawing of randomly displaced supercells: 3 s on 4 vCPUs (AMD EPYC).", "r²SCAN single point, 74 runs (spin-polarised): from 15 s (60 atoms, 4 k-points) to 59 s (100 atoms, 4 k-points) on 16 vCPUs, summing to 37 min.", "PBEsol single point (20 atoms, 24 k-points, spin-polarised): 11 s on 4 vCPUs (AMD EPYC).", "PBEsol single point (20 atoms, 96 k-points, spin-polarised): 10 s on 16 vCPUs (AMD EPYC).", "PBEsol relaxation (20 atoms, 24 k-points, spin-polarised, 4 steps): 7 s on 16 vCPUs (AMD EPYC).", "PBEsol single point with band energies, 2 runs (20 atoms, 96 k-points, spin-polarised): 14 s (bands at 39 k-points) and 16 s (bands at 86 k-points) on 16 vCPUs (AMD EPYC).", "PBEsol DFPT permittivity and Born charges with their ground state (20 atoms, 24 k-points, spin-polarised): 70 s on 16 vCPUs (AMD EPYC).", "phono3py, harmonic phonons, after a fit of force constants to given forces (20 atoms, 315 q-points): 2.5 min on 16 vCPUs (AMD EPYC).", "phono3py, phonon Boltzmann transport by relaxation times with three-phonon scattering, after a fit of force constants to given forces (20 atoms, 315 q-points): 5.1 min on 16 vCPUs (AMD EPYC).", "Together these used 12 vCPU-hours."]}}